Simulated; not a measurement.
{"formula": "VSb2F8", "space_group": "C2/c", "property": "magnetic ordering temperature, exchange couplings and magnons", "method": {"name": "r²SCAN+U (U = 1 eV on V) fit to collinear orders' energies, with a classical Monte Carlo", "program": "The DFT code and UppASD 6.0.2", "known_error": "On oxides and fluorides with a U it was mostly too low, and came within a quarter of the measured ordering temperature for 7 of 9 in our first test but only 1 of 11 in a second, where it gave 0.1 to 2 times the measured one, and it was far too high for a ferromagnetic iodide."}, "notes": ["These values belong to the calculated collinear order, which may well not be the real one, and another order would have others.", "The couplings are from the energies of collinear orders, with the relaxed crystal held. 16 runs were made, in cells of up to 44 atoms. The k-meshes have 16 to 36 points.", "The Curie–Weiss temperature is much rougher than an ordering temperature, and can have the wrong sign where couplings compete.", "A coupling's neighbours are the number of such pairs that an atom of its first site has, on average.", "With the same couplings, quantum spins S would have mean-field and Curie–Weiss temperatures (S + 1)/S times as large as these classical ones.", "With a U the couplings and magnons may still be too strong. Classical spins order too low, which can hide that in the temperature.", "The values leave out spin–orbit coupling.", "The remaining notes are on the crystal's structure and ground state.", "In our tests on five chlorides and bromides, the gap in r²SCAN with a U was up to 1.5 eV too narrow. We have tested no fluoride, whose gap may be several eV too narrow.", "r²SCAN+U can choose the wrong magnetic order, or give one to a crystal that really has none."], "caution": "The crystal's structure or ground state is in some doubt; see the notes after the results.", "structure": {"cell": {"a": 11.784, "b": 8.091, "c": 10.721, "beta": 129.26}, "sites": [["V", "4e", 0, 0.0818, 0.25], ["Sb", "8f", 0.1669, 0.2112, 0.646], ["F", "8f", 0.0164, 0.0947, 0.9002], ["F", "8f", 0.0192, 0.2536, 0.4113], ["F", "8f", 0.1071, 0.393, 0.7032], ["F", "8f", 0.2238, 0.1007, 0.3803]], "relaxed_in": "r²SCAN+U (U = 1 eV on V)", "starting_structure": "a calculated one from the Alexandria database"}, "values": {"curie_temperature_K": 0.81, "mean_field_temperature_K": 1.1, "curie_weiss_temperature_K": 1.1, "model_keeps_the_order": true, "magnon_bandwidth_meV": 0.29, "spin_wave_stiffness_meV_Å2": 1.1, "exchange_stiffness_pJ_per_m": 0.01, "mean_spins_with_what_they_induce_μB": {"V": 3.0}, "chief_couplings": [{"pair": "V–V", "distance_Å": 5.52, "neighbours": 2, "J_meV": 0.04}, {"pair": "V–V", "distance_Å": 5.56, "neighbours": 2, "J_meV": 0.05}, {"pair": "V–V", "distance_Å": 7.15, "neighbours": 4, "J_meV": 0.02}, {"pair": "V–V", "distance_Å": 7.23, "neighbours": 2, "J_meV": 0.0}, {"pair": "V–V", "distance_Å": 8.09, "neighbours": 2, "J_meV": 0.0}, {"pair": "V–V", "distance_Å": 8.63, "neighbours": 2, "J_meV": 0.0}, {"pair": "V–V", "distance_Å": 9.28, "neighbours": 4, "J_meV": 0.0}]}, "ground_state": {"method": "r²SCAN+U", "program": "dft", "energy_above_hull_meV_per_atom": 107, "magnetic_order": "ferromagnetic", "kind_of_order_is_decided_in_this_method": false}, "notes_on_the_results": {"notes": ["They are fitted to E = −Σ J e·e over pairs of unit vectors, so a positive J favours parallel spins. There are 7 couplings, out to 9.3 Å, which take in those of longer bonds. The fit misses the energies by 0.00 meV per spin, where those energies span 0.21 meV per spin.", "All of one atom's couplings add up to: V +0.28 meV.", "In the model this order is stable against every small turn, so no spiral, canting or other order lies lower.", "The magnons are from linear spin-wave theory without anisotropy. Their stiffness is the geometric mean of three principal values that run from 0.80 to 1.6 meV Å².", "The remaining notes are on the crystal's structure and ground state.", "The crystal's relaxation moved far from the starting structure.", "The magnetic order is undecided, since the lowest states are too close to rank with confidence."]}, "run_times": {"this_property": ["r²SCAN+U single point, 16 runs (spin-polarised): from 14 s to 33 s (both of those: 44 atoms, 18 k-points) on 16 vCPUs, summing to 5.8 min.", "UppASD, classical Heisenberg Monte Carlo temperature scan with the model's ground state and spin waves (2 spins and 18 couplings per cell, supercells of some thousands of spins): 26 s on 16 vCPUs (AMD EPYC).", "Together these used 99 vCPU-minutes."]}}